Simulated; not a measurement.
{"formula": "Sc4SbPSe2", "space_group": "P2/m", "property": "electric field gradients and quadrupole couplings", "method": {"name": "r²SCAN", "program": "dft", "known_error": "In our tests on 74 crystals, 83 quadrupole couplings of various elements lay typically 10% from the measured ones, and within 25% four times in five, though small ones can be far off."}, "notes": ["The gradients are for atoms at rest. Vzz is the tensor's principal value of largest size. A coupling is the size of eQVzz/h, for the isotope's tabulated quadrupole moment Q (Stone, IAEA, INDC(NDS)-0833, 2021). A site's number counts its element's sites in the structure's order.", "Spin–orbit coupling is left out, which can move the gradients at and beside Sb. In our tests it moved some heavy elements' by next to nothing, and Bi's in Bi₂Se₃ by over half."], "caution": "Some of these results are doubtful; see the notes after them.", "values": {"sites": {"Sc1": {"Vzz_1e21_V_per_m2": -0.33, "asymmetry": 0.7, "isotope": "45Sc", "quadrupole_coupling_size_MHz": 1.76, "highest_NQR_line_MHz": 0.358}, "Sc2": {"Vzz_1e21_V_per_m2": 0.45, "asymmetry": 0.15, "isotope": "45Sc", "quadrupole_coupling_size_MHz": 2.41, "highest_NQR_line_MHz": 0.515}, "Sb": {"Vzz_1e21_V_per_m2": 1.46, "asymmetry": 0.77, "Vzz_axis": "along b", "isotope": "121Sb", "quadrupole_coupling_size_MHz": 19.1, "highest_NQR_line_MHz": 5.25}, "P": {"Vzz_1e21_V_per_m2": 0.29, "asymmetry": 0.88}, "Se1": {"Vzz_1e21_V_per_m2": 2.77, "asymmetry": 0.12}, "Se2": {"Vzz_1e21_V_per_m2": -1.58, "asymmetry": 0.52}}}, "structure": {"cell": {"a": 6.779, "b": 3.893, "c": 6.84, "beta": 109.23}, "sites": [["Sc", "2m", 0.2345, 0, 0.7267], ["Sc", "2n", 0.2474, 0.5, 0.2707], ["Sb", "1a", 0, 0, 0], ["P", "1f", 0, 0.5, 0.5], ["Se", "1e", 0.5, 0.5, 0], ["Se", "1g", 0.5, 0, 0.5]], "relaxed_in": "r²SCAN", "starting_structure": "a calculated one from the Alexandria database"}, "ground_state": {"method": "r²SCAN", "program": "dft", "energy_above_hull_meV_per_atom": 58, "magnetic_order": "none"}, "notes_on_the_results": {"notes": ["By Löwdin's projections, Sb's p orbital along the axis of Vzz holds 1.34 electrons, and the two across it 1.37 each on average. These counts move charge from anions to cations, so they compare only between sites with like neighbours, and to about 0.03 electron. In our tests an imbalance of under 0.2 electron followed the gradient poorly.", "At Sc1, Sc2, P, Se1 and Se2, a coarser mesh of k-points may change the gradient by up to a quarter, or by 0.04 × 10²¹ V/m² where it is small.", "Where the asymmetry is near 1, Vzz's sign and axis say little."]}, "run_times": {"this_property": ["r²SCAN single point with electric field gradients, 2 runs (8 atoms): 17 s (1,024 k-points) and 27 s (2,448 k-points) on 16 vCPUs (AMD EPYC).", "r²SCAN single point (8 atoms, 540 k-points): 18 s on 16 vCPUs (AMD EPYC).", "Together these used 17 vCPU-minutes."]}}